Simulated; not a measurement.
{"guest": "F", "face": "W(110)", "about": "F on the face and between the atoms under it. That bears on whether it gathers at the face of a growing film of W, or is buried in it.", "coverage": "6 F atoms in the cell, or 10.5 on each nm². One goes under the face while the others stay on their sites.", "method": "Plane-wave PAW DFT in VASP 6.6.1, with its usual datasets at 450 eV. rev-vdW-DF2 made the structures, from the proposals of the learned potential PET-MAD. RPBE, BEEF-vdW and r²SCAN+rVV10 are single points on those, with all lengths scaled to each one's own lattice. The face is an ideal one, in a small cell with no other defect, and energies are electronic unless they say otherwise. The slab is W48, 11.1 Å thick with its lowest 16 atoms held, in a cell of 0.57 nm² by 24.7 Å. Its k-mesh is 3×3 for structures and 5×5 for energies, which are extrapolated from a Gaussian smearing of 0.2 eV, and have a dipole correction. The slab's runs have no spin, and each state was tested for a magnet from one start in rev-vdW-DF2. Against rev-vdW-DF2's, lengths are +0.8% in RPBE, +0.5% in BEEF-vdW, -0.1% in r²SCAN+rVV10. A depth is measured from the surface that a ball of radius 4 Å traces as it rolls over the film's nuclei. An atom is on the face where that is negative, shallow down to 2.15 Å, and deep from there to 4.3 Å.", "search": "PET-MAD relaxed 64 layers on the lone atom's sites, and DFT 3 of them. The layer is the lowest whose atoms all stay apart and on the face. The atom that goes under is PET-MAD's most weakly bound, among those whose removal moves no other by over 0.9 Å, if there are any. PET-MAD relaxed 298 starts of that atom, on the face and under it, and found 46 minima that leave the other atoms on their sites. DFT relaxed the lowest few of each zone, and also started in up to three shallow holes where PET-MAD has no minimum. A zone's state is the lowest that ended there. Any structure in which whole planes of the film had slid was set aside, even if lower, since these values are for the unfaulted film. PET-MAD then tried 96 bands between near minima, and 48 pushes of the atom. A top is the highest saddle that DFT converged on the lowest route that was found between two states, and was followed down on both sides. A route may begin at any site on the face whose depth is less than −0.8 Å, since moves along the face are taken to be easier. A lower state or route may exist, and a hop this near the face needn't have the bulk's barrier. Last, as a test, each buried state with a film atom over 0.6 Å off its clean site was shaken at random, by about 0.08 Å an atom, and relaxed again. One such shake can miss an unstable state.", "known_errors": ["Our check against measurements, mostly quoted ones, had only lone atoms in pure metals, with no halogen and only two on a lattice site. It added the interstitials' zero-point energies. For the deepest H's energy against the enthalpy of solution in the bulk, in 14 cases (H), rev-vdW-DF2 was off by a mean 0.11 eV (24% of their mean size), and by 21% in the changes between them, which met our mark. The first figure is 42% in RPBE, 52% in BEEF-vdW and 23% in r²SCAN+rVV10. For the face's state against the deepest, beside the enthalpy of segregation, in 15 cases (C, S, Si and H), rev-vdW-DF2 was off by a mean 0.29 eV (23% of their mean size), and by 56% in the changes between them, which missed our mark. The first figure is 25% in RPBE, 25% in BEEF-vdW and 30% in r²SCAN+rVV10. Those on a lattice site were off by 0.70 eV (50%) and 0.75 eV (79%), against measurements that we had marked beforehand as weak.", "For the barriers against measured ones, most of which are of diffusion in the bulk and were set beside the inner hop's, in 15 cases (C, H, N and O), rev-vdW-DF2 was off by a mean 0.24 eV (18% of their mean size), and by 34% in the changes between them, which missed our mark. The first figure is 17% in RPBE, 19% in BEEF-vdW and 19% in r²SCAN+rVV10.", "In random samples, the differences between a case's states and tops moved by a mean 0.01 eV (1% of their mean size) and at most 0.10 eV, in 174 cases, with two more k-points each way in rev-vdW-DF2. Lone atoms' formation energies then moved by a mean 0.01 eV (1% of their mean size) and at most 0.14 eV, in 171 cases. The Bader charges' grid wasn't tested.", "Our DFT code, a second code with its own datasets, differed on the energies between states and tops by a mean 0.02 eV (1% of their mean size) and at most 0.14 eV, in 122 cases, and in r²SCAN+rVV10 by a mean 0.02 eV (1% of their mean size) and at most 0.15 eV, in 122 cases. It didn't repeat the formation energies.", "On lattice sites, a larger slab moved those differences in rev-vdW-DF2 by a mean 0.11 eV (13% of their mean size) and at most 0.53 eV, in 18 cases, and the formation energies by a mean 0.09 eV (5% of their mean size) and at most 0.59 eV, in 20 cases.", "Between the atoms, a larger slab moved those differences in rev-vdW-DF2 by a mean 0.08 eV (4% of their mean size) and at most 0.37 eV, in 9 cases, and the formation energies by a mean 0.05 eV (4% of their mean size) and at most 0.20 eV, in 9 cases.", "With three times the starts, on the same potential, 1 of 119 states and 1 of 15 tops were new or over 0.05 eV lower."], "states": {"on the face": {"mean_formation_energy_eV": {"from": "HF less ½ H2, in the gas", "rev-vdW-DF2": -1.26, "RPBE": -0.91, "BEEF-vdW": -1.18, "r²SCAN+rVV10": -1.41, "range": "0.50 eV, 42% of their mean size", "signs": "agree"}, "in_rev-vdW-DF2": {"depth_Å": -1.85, "height_over_the_clean_face's_outermost_atoms_Å": 1.69, "nearest_neighbours_Å": {"W": [2.11, 2.13], "F": [2.56]}, "nearest_other_guest_Å": 2.56, "bader_charge_e": -0.65, "largest_move_of_a_film_atom_Å": 0.16, "strain_energy_of_the_film_without_its_guests_on_the_structures_mesh_eV": 0.55, "wavenumbers_cm-1": "167 281 448", "it_and_its_neighbours_Å": "F 0.00 0.00 1.69; W -0.05 -1.31 0.05; W -0.09 1.44 0.12; F 2.32 1.07 1.57; F 0.30 -2.79 1.57; F 0.02 2.80 1.73; F -2.58 -0.86 1.58; F 2.62 -1.72 1.69"}}, "shallow": {"energy_over_that_on_the_face_eV": {"rev-vdW-DF2": 5.08, "RPBE": 5.2, "BEEF-vdW": 5.18, "r²SCAN+rVV10": 5.27, "range": "0.19 eV, 4% of their mean size", "signs": "agree"}, "in_rev-vdW-DF2": {"depth_Å": 0.64, "height_over_the_clean_face's_outermost_atoms_Å": -0.67, "nearest_neighbours_Å": {"W": [2.02, 2.12, 2.13, 2.19], "F": [2.37]}, "nearest_other_guest_Å": 2.37, "bader_charge_e": -0.81, "largest_move_of_a_film_atom_Å": 0.7, "strain_energy_of_the_film_without_its_guests_on_the_structures_mesh_eV": 3.52, "wavenumbers_cm-1": "259 446 543", "it_and_its_neighbours_Å": "F 0.00 0.00 -0.67; W 0.14 1.62 0.53; W -0.21 -1.89 0.26; W 1.37 0.33 -2.26; W -1.39 -0.68 -2.22; F -0.04 -0.24 1.69; F -2.31 1.52 1.62; F 2.27 -1.70 1.69; F 2.56 3.48 1.67; F -0.01 2.91 2.06"}}, "deep": {"energy_over_that_on_the_face_eV": {"rev-vdW-DF2": 6.12, "RPBE": 6.28, "BEEF-vdW": 6.31, "r²SCAN+rVV10": 6.46, "range": "0.34 eV, 5% of their mean size", "signs": "agree"}, "in_rev-vdW-DF2": {"depth_Å": 3.42, "height_over_the_clean_face's_outermost_atoms_Å": -3.59, "nearest_neighbours_Å": {"W": [2.06, 2.06, 2.06, 2.07]}, "nearest_other_guest_Å": 5.31, "bader_charge_e": -0.83, "largest_move_of_a_film_atom_Å": 0.55, "strain_energy_of_the_film_without_its_guests_on_the_structures_mesh_eV": 3.21, "wavenumbers_cm-1": "374 527 556", "it_and_its_neighbours_Å": "F 0.00 0.00 -3.59; W -1.79 0.53 -4.46; W -0.35 -0.50 -1.62; W 1.10 -1.51 -4.45; W 1.08 1.53 -4.48; F 3.01 -1.57 1.65; F -1.54 1.95 1.83; F -1.30 -3.79 1.78; F 0.68 0.12 1.68; F -1.69 -0.97 1.92"}}}, "barriers": {"rates": "By transition-state theory for one atom, at kT/h over the highest in free energy of the top and the two states, with no tunnelling or count of equivalent paths. Only that atom vibrates, harmonically and as in rev-vdW-DF2, with modes under 50 cm⁻¹ raised to that. At a top it has the two modes across its own motion.", "°C": [200, 300, 400], "from the face to the shallow state": {"route": "One of PET-MAD's proposed saddles became, in DFT, a single hop between the buried state and the face.", "inward": {"barrier_eV": {"rev-vdW-DF2": 5.11, "RPBE": 5.25, "BEEF-vdW": 5.21, "r²SCAN+rVV10": 5.3, "range": "0.19 eV, 4% of their mean size"}, "rev-vdW-DF2_zero_point_change_to_the_top_eV": 0.0, "rev-vdW-DF2_prefactor_at_300_°C_per_s": "3.0e+12", "log10_rate_constant_per_s": {"rev-vdW-DF2": [-42.0, -32.5, -25.8], "RPBE": [-43.4, -33.7, -26.8], "BEEF-vdW": [-43.1, -33.4, -26.6], "r²SCAN+rVV10": [-44.0, -34.1, -27.2], "range": [2.0, 1.6, 1.4]}}, "outward": {"barrier_eV": {"rev-vdW-DF2": 0.03, "RPBE": 0.04, "BEEF-vdW": 0.03, "r²SCAN+rVV10": 0.02, "range": "0.02 eV, of values near zero"}, "rev-vdW-DF2_zero_point_change_to_the_top_eV": -0.02, "rev-vdW-DF2_prefactor_at_300_°C_per_s": "6.1e+12", "log10_rate_constant_per_s": {"rev-vdW-DF2": [12.6, 12.7, 12.7], "RPBE": [12.5, 12.6, 12.6], "BEEF-vdW": [12.6, 12.7, 12.7], "r²SCAN+rVV10": [12.7, 12.8, 12.8], "range": [0.2, 0.2, 0.2]}}, "top_in_rev-vdW-DF2": {"depth_Å": 0.45, "height_over_the_clean_face's_outermost_atoms_Å": -0.59, "nearest_neighbours_Å": {"W": [2.02, 2.12, 2.17, 2.28], "F": [2.36]}, "nearest_other_guest_Å": 2.36, "bader_charge_e": -0.81, "largest_move_of_a_film_atom_Å": 0.66, "strain_energy_of_the_film_without_its_guests_on_the_structures_mesh_eV": 3.44, "wavenumbers_cm-1": "394 546", "it_and_its_neighbours_Å": "F 0.00 0.00 -0.59; W 0.44 1.65 0.50; W -1.17 -0.59 -2.25; W 0.41 -1.90 0.36; W 1.56 0.40 -2.21; F 0.02 0.08 1.77; F -2.12 1.65 1.61; F 2.12 -1.50 1.68; F -2.12 -3.79 1.65; F 0.36 3.01 2.01"}, "minima_on_its_two_sides_in_rev-vdW-DF2": {"outer": {"is": "with a further guest on another site", "depth_Å": -1.86, "eV_against_the_top_on_the_structures_mesh": -5.13}, "inner": {"is": "shallow", "depth_Å": 0.59, "eV_against_the_top_on_the_structures_mesh": -0.01}}}, "from the shallow state to the deep state": {"route": "PET-MAD's route has 5 saddles, of which DFT tried the highest 3. DFT tried the tops of 2 routes.", "inward": {"no_single_barrier_or_rate": "In rev-vdW-DF2 on the structures' mesh, the route passes a minimum 4.77 eV under this state, at a depth of -1.8 Å, from which it has to climb 6.54 eV. That minimum would hold the atom, and the top's height wouldn't give the time that this way takes.", "top_over_this_state_eV": {"rev-vdW-DF2": 1.78, "RPBE": 1.74, "BEEF-vdW": 1.83, "r²SCAN+rVV10": 1.99, "range": "0.25 eV, 14% of their mean size"}}, "outward": {"no_single_barrier_or_rate": "In rev-vdW-DF2 on the structures' mesh, the route passes a minimum 5.81 eV under this state, at a depth of -1.8 Å, from which it has to climb 4.88 eV. That minimum would hold the atom, and the top's height wouldn't give the time that this way takes.", "top_over_this_state_eV": {"rev-vdW-DF2": 0.74, "RPBE": 0.66, "BEEF-vdW": 0.7, "r²SCAN+rVV10": 0.81, "range": "0.15 eV, 21% of their mean size"}}, "top_in_rev-vdW-DF2": {"depth_Å": 2.0, "height_over_the_clean_face's_outermost_atoms_Å": -2.06, "nearest_neighbours_Å": {"W": [1.97, 1.98, 2.01]}, "nearest_other_guest_Å": 4.08, "bader_charge_e": -0.82, "largest_move_of_a_film_atom_Å": 0.67, "strain_energy_of_the_film_without_its_guests_on_the_structures_mesh_eV": 4.2, "wavenumbers_cm-1": "534 697", "it_and_its_neighbours_Å": "F 0.00 0.00 -2.06; W 1.11 -1.62 -2.09; W -1.90 0.57 -2.09; W 1.12 1.66 -2.23; F -3.17 -2.68 1.70; F -0.45 1.10 1.85; F -2.85 2.66 1.74; F 1.79 -0.81 1.54; F -0.45 -1.96 1.99"}, "minima_on_its_two_sides_in_rev-vdW-DF2": {"outer": {"is": "with a further guest on another site", "depth_Å": -1.76, "eV_against_the_top_on_the_structures_mesh": -6.54}, "inner": {"is": "deep", "depth_Å": 2.57, "eV_against_the_top_on_the_structures_mesh": -0.4}}}}, "run_times": ["rev-vdW-DF2 single points on a crystal at several volumes in VASP (1 atoms): 403 s on 16 vCPUs (AMD EPYC).", "RPBE single points on a crystal at several volumes in VASP (1 atoms): 21 s on 16 vCPUs (AMD EPYC).", "BEEF-vdW single points on a crystal at several volumes in VASP (1 atoms): 228 s on 16 vCPUs (Intel Xeon).", "r²SCAN+rVV10 single points on a crystal at several volumes in VASP (1 atoms): 94 s on 16 vCPUs (AMD EPYC).", "a search with the learned potential PET-MAD, 9 runs (48 to 54 atoms): 18 to 4,706 s each on 16 vCPUs (AMD EPYC, Intel Xeon).", "rev-vdW-DF2 relaxation of a slab in VASP, with the learned potential PET-MAD choosing the steps, 18 runs (48 to 54 atoms): 702 to 5,814 s each on 16 vCPUs (AMD EPYC, Intel Xeon).", "rev-vdW-DF2 single point on a slab in VASP, with Bader's charges by critic2, 11 runs (48 to 54 atoms): 589 to 1,326 s each on 16 vCPUs (AMD EPYC, Intel Xeon).", "RPBE, BEEF-vdW and r²SCAN+rVV10 single points on a slab in VASP, 7 runs (48 to 54 atoms): 2,260 to 5,299 s each on 16 vCPUs (AMD EPYC, Intel Xeon).", "rev-vdW-DF2 test for spin in VASP (48 atoms): 1,117 s on 16 vCPUs (AMD EPYC).", "rev-vdW-DF2 test for spin, force constants of a guest, and single point without it in VASP, 6 runs (54 atoms): 2,077 to 3,086 s each on 16 vCPUs (AMD EPYC, Intel Xeon).", "rev-vdW-DF2 search for a saddle in VASP, with the learned potential PET-MAD choosing the steps, 5 runs (54 atoms): 1,990 to 2,493 s each on 16 vCPUs (AMD EPYC, Intel Xeon).", "rev-vdW-DF2 relaxations from a saddle's two sides in VASP, with the learned potential PET-MAD choosing the steps, 2 runs (54 atoms): 3,259 to 6,713 s each on 16 vCPUs (Intel Xeon).", "rev-vdW-DF2 band between two minima in VASP, with the learned potential PET-MAD choosing the steps (54 atoms): 22,686 s on 32 vCPUs (AMD EPYC).", "rev-vdW-DF2 relaxation of a molecule, and its single points in four functionals, in VASP, 2 runs (2 atoms): 132 to 278 s each on 16 vCPUs (AMD EPYC, Intel Xeon)."]}